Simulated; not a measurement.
{"formula": "Y5V2O12", "space_group": "C2/m", "property": "electric field gradients and quadrupole couplings", "method": {"name": "r²SCAN+U (U = 1 eV on V)", "program": "dft", "known_error": "In our tests on 74 crystals, none a known magnet or with a U, 83 quadrupole couplings lay typically 10% from the measured ones, but small ones can be far off, and in four salts with nearly degenerate d orbitals Fe's Mössbauer splittings were mostly 1.6 to 3 times too large."}, "notes": ["The gradients are for atoms at rest. Vzz is the tensor's principal value of largest size. A coupling is the size of eQVzz/h, for the isotope's tabulated quadrupole moment Q (Stone, IAEA, INDC(NDS)-0833, 2021). A site's number counts its element's sites in the structure's order.", "The gradients are those of the magnetic state, whose order, uneven filling of the orbitals or slight distortion can give a site a gradient or an asymmetry that the structure's symmetry forbids. Where it makes a site's atoms differ, the largest is given. An NQR line leaves out the hyperfine field of that order, which would split it.", "The remaining notes are on the crystal's structure and ground state.", "r²SCAN+U can choose the wrong magnetic order, or give one to a crystal that really has none.", "A U can give moments to a compound with one d electron that really has none, as it does the metal SrVO₃, and VO₂, whose ions really pair."], "caution": "The crystal's structure or ground state is in some doubt; see the notes after the results.", "values": {"sites": {"Y1": {"Vzz_1e21_V_per_m2": -9.32, "asymmetry": 0.04}, "Y2": {"Vzz_1e21_V_per_m2": -2.55, "asymmetry": 0.72}, "Y3": {"Vzz_1e21_V_per_m2": -1.34, "asymmetry": 0.36}, "V": {"Vzz_1e21_V_per_m2": -3.14, "asymmetry": 0.21, "Vzz_axis": "towards a neighbouring O", "isotope": "51V", "quadrupole_coupling_size_MHz": 3.95, "highest_NQR_line_MHz": 0.842}, "O1": {"Vzz_1e21_V_per_m2": -4.12, "asymmetry": 0.68, "isotope": "17O", "quadrupole_coupling_size_MHz": 2.55, "highest_NQR_line_MHz": 0.712}, "O2": {"Vzz_1e21_V_per_m2": -3.13, "asymmetry": 0.79, "isotope": "17O", "quadrupole_coupling_size_MHz": 1.94, "highest_NQR_line_MHz": 0.531}, "O3": {"Vzz_1e21_V_per_m2": -0.99, "asymmetry": 0.36, "isotope": "17O", "quadrupole_coupling_size_MHz": 0.612, "highest_NQR_line_MHz": 0.179}, "O4": {"Vzz_1e21_V_per_m2": -1.68, "asymmetry": 0.38, "isotope": "17O", "quadrupole_coupling_size_MHz": 1.04, "highest_NQR_line_MHz": 0.304}}}, "structure": {"cell": {"a": 12.128, "b": 5.733, "c": 7.27, "beta": 107.52}, "sites": [["Y", "2a", 0, 0, 0], ["Y", "4i", 0.3068, 0, 0.1421], ["Y", "4i", 0.3113, 0, 0.6699], ["V", "4h", 0, 0.2318, 0.5], ["O", "4i", 0.001, 0, 0.6844], ["O", "4i", 0.4997, 0, 0.323], ["O", "8j", 0.1537, 0.2504, 0.0766], ["O", "8j", 0.1582, 0.2572, 0.5781]], "relaxed_in": "r²SCAN+U (U = 1 eV on V)", "starting_structure": "a calculated one from the Alexandria database"}, "ground_state": {"method": "r²SCAN+U", "program": "dft", "energy_above_hull_meV_per_atom": 11, "magnetic_order": "antiferromagnetic", "kind_of_order_is_decided_in_this_method": false}, "notes_on_the_results": {"notes": ["By Löwdin's projections, V's d orbitals hold 3.16 electrons, and dxy + dx²−y² − (dxz + dyz)/2 − dz² is +0.20, with z along the axis of Vzz. These counts move charge from anions to cations, so they compare only between sites with like neighbours, and to about 0.03 electron. A positive imbalance makes Vzz more positive, but uneven p orbitals, which aren't counted, often outweigh it.", "The remaining notes are on the crystal's structure and ground state.", "The magnetic order is undecided, since the lowest states are too close to rank with confidence.", "The gap depends on the order: in r²SCAN+U and on the same k-points, another state, with a net moment of 1.0 μB per formula unit, has a gap that is 0.13 eV narrower."]}, "run_times": {"this_property": ["r²SCAN+U single point with electric field gradients (38 atoms, 200 k-points, spin-polarised): 92 s on 16 vCPUs (AMD EPYC).", "r²SCAN+U single point (38 atoms, 200 k-points, spin-polarised): 2.6 min on 16 vCPUs (AMD EPYC).", "Together these used 66 vCPU-minutes."]}}